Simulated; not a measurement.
{"formula": "SrLaGa3O7", "space_group": "Cmm2", "property": "point defect", "of": {"defect": "Mg on Ga's site", "site": ["Ga", "4c", 0.25, 0.25, 0.51]}, "method": {"name": "r²SCAN supercell at one k-point, searched from several starting structures in PBEsol, corrected for its size, and set against HSE06's band edges", "program": "VASP 6.6.1, with our DFT code for the band edges and the permittivity, and pydefect 0.10.1 for the correction", "known_error": "Twenty-four acceptors' levels were 0.26 eV from measured ones on average, and mostly too deep; formation energies were 0.5 eV off for Schottky and Frenkel pairs, nearly all in halides, and a like calculation of neutral oxygen vacancies was 0.8 eV off."}, "notes": ["Only the nearest neighbours are listed, so longer bonds may be left out.", "The remaining notes are on the crystal's structure and ground state.", "The gap in r²SCAN is typically 20 to 30% too narrow, by our tests."], "caution": "Some of these results are doubtful; see the notes after them.", "structure": {"cell": {"a": 11.395, "b": 11.372, "c": 5.336}, "sites": [["Sr", "4e", 0, 0.1616, 0], ["La", "4d", 0.3364, 0, 0.0173], ["Ga", "4c", 0.25, 0.25, 0.51], ["Ga", "4d", 0.144, 0, 0.4751], ["Ga", "4e", 0, 0.3565, 0.5426], ["O", "2a", 0, 0, 0.3273], ["O", "2b", 0, 0.5, 0.7067], ["O", "4d", 0.1485, 0, 0.8119], ["O", "4e", 0, 0.3683, 0.205], ["O", "8f", 0.1264, 0.2918, 0.7114], ["O", "8f", 0.2158, 0.1241, 0.305]], "relaxed_in": "r²SCAN", "starting_structure": "a calculated one from the Alexandria database"}, "values": {"stable_charges": null, "transition_levels": null, "formation_energy_with_fermi_level_at_valence_band_top_eV": null, "formation_energy_with_fermi_level_in_mid_gap_eV": null}, "ground_state": {"method": "r²SCAN", "program": "our DFT code", "energy_above_hull_meV_per_atom": 0, "magnetic_order": "none"}, "notes_on_the_results": {"notes": ["Charges from +1 to −1 were calculated, in a supercell of 48 atoms whose images lie 9.7 Å apart. There, at one mean-value k-point, away from Γ, VASP relaxed eleven defect structures with PBEsol, and then, with r²SCAN, the best at each charge that the defect held. A relaxation stops, often at its first step in the second functional, once it is predicted to gain under 4 meV more in the first or 8 meV in the second, and that gain is counted. One that runs out of steps may have up to 50 meV left. The size correction (after Kumagai and Oba) uses a static permittivity of 9.1 to 14.4 by axis. Of three sites it is on the one that is lowest at a charge of −1, by 0.08 and 0.16 eV in PBEsol. Its other charges were started only there, and on another site its levels may differ.", "The band edges are HSE06's, by our DFT code, 5.0 eV apart. Aligned by the mean electrostatic potential, HSE06's valence-band top lies 0.75 eV below r²SCAN's, and its conduction-band bottom 0.33 eV above r²SCAN's, whose gap is 3.97 eV with the supercell's settings. Unless it is said below, a deep level stays put while those edges move, so its depth changes by that edge's shift.", "The defect's levels aren't settled, since at a charge of +1 the whole cell rearranged. Started from the same rearrangement, the perfect supercell gains nothing that matters in PBEsol, so the rearrangement is the defect's own, and reaches too far for this cell.", "The study goes on without counting those runs of the defect, so none of the numbers below is settled. As the Fermi level rises through the gap, the defect's charge goes from 0 to −1. (0/−1) lies 1.31 eV above the valence-band top and 3.73 eV below the conduction-band bottom: its hole traps itself on a pair of O that were 3.11 Å apart. That comes from the closed shell's own orbital, counted from the band edge, which avoids the self-interaction that spreads such a carrier. This level moves with that edge, so HSE06's shift is no part of its depth.", "At a charge of −1, it has 4 O at 1.95 Å, where Ga had 4 O at 1.84 Å. At a charge of 0 the defect has the trapped hole. It is shared by two O, which close from 3.11 to 2.49 Å and hold 48% and 40% of its orbital.", "Formation energy, not settled: 0.59 eV with the Fermi level in mid-gap (1.80 eV at the valence-band top and −1.93 eV at the conduction-band bottom), under the conditions of growth that favour the defect most, with chemical potentials, counted from the elements at 0 K, of −4.85 eV for Mg and −3.96 eV for Ga, in equilibrium with O₂ gas at 1000 K and 1 bar, solid MgO from the Materials Project, solid La₄Ga₂O₉ from the Materials Project and solid Sr₃Ga₄O₉ from the Materials Project. Where the energy is below zero, the defect would form until it had moved the Fermi level.", "At a charge of 0 the defect can capture an electron from the conduction-band bottom, which frees 3.73 eV. Its luminescence isn't settled, since its levels aren't, so these numbers are only for information. The atoms then move, by 5.1 amu^½ Å in mass-weighted distance, and give 1.51 eV to phonons, so the emission peaks at 2.22 eV. Of that relaxation, 0.44 eV is the correction for the cell's size, mostly for the ions' polarisation beyond it. The motion and its forces are only those within the cell. By the forces that set off that motion, the phonons' mean energy is 47 meV, and so the Huang–Rhys factor is 32. That makes the band 0.63 eV wide at half its height in the cold, and 0.74 eV at 300 K. The two states' parabolas cross 0.82 eV up, which is the classical barrier to capture without light. Any error in HSE06's gap passes into these energies.", "At a charge of +1 at least one starting structure didn't settle, or rearranged the whole cell, and is left out.", "These further numbers aren't settled. A state at a charge of +1 isn't counted, since the whole cell rearranged. If it is counted, then by r²SCAN's own states, at +1, 0 and −1, without the trapped one, (+1/−1) lies 0.71 eV above the valence-band top."]}, "run_times": {"this_property": ["Our DFT code, r²SCAN single point (24 atoms, 24 k-points): 16 s on 4 vCPUs (AMD EPYC).", "Our DFT code, HSE06 single point with band energies (24 atoms, 16 k-points, bands at 1 k-point): 93 s on 16 vCPUs (AMD EPYC).", "Our DFT code, r²SCAN single point with band energies (24 atoms, 54 k-points, bands at 4 k-points): 26 s on 4 vCPUs (AMD EPYC).", "Our DFT code, r²SCAN DFPT Γ-point phonons, permittivity and Born charges with their ground state (24 atoms, 24 k-points, further k-points of its own for the field's response): 74 s on 16 vCPUs (AMD EPYC).", "pydefect, finite-size charge corrections, 16 runs: 2 to 3 s each on 4 vCPUs, summing to 33 s.", "Its runs, timed or not, include those on the perfect crystal, and any on an element, but not those behind its hull of competing phases."]}}